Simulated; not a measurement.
{"formula": "TaRu3Ga2", "space_group": "P4/mmm", "property": "electric field gradients and quadrupole couplings", "method": {"name": "r²SCAN", "program": "dft", "known_error": "In our tests on 74 crystals, 83 quadrupole couplings of various elements lay typically 10% from the measured ones, and within 25% four times in five, though small ones can be far off."}, "notes": ["The gradients are for atoms at rest. Vzz is the tensor's principal value of largest size. A coupling is the size of eQVzz/h, for the isotope's tabulated quadrupole moment Q (Stone, IAEA, INDC(NDS)-0833, 2021). A site's number counts its element's sites in the structure's order.", "Spin–orbit coupling is left out, which can move the gradients at and beside Ta. In our tests it moved some heavy elements' by next to nothing, and Bi's in Bi₂Se₃ by over half."], "caution": "Some of these results are doubtful; see the notes after them.", "values": {"sites": {"Ta": {"Vzz_1e21_V_per_m2": 11.8, "asymmetry": 0.0, "isotope": "181Ta", "quadrupole_coupling_size_MHz": 907, "highest_NQR_line_MHz": 194}, "Ru1": {"Vzz_1e21_V_per_m2": -3.22, "asymmetry": 0.0, "isotope": "101Ru", "quadrupole_coupling_size_MHz": 35.8, "highest_NQR_line_MHz": 10.7}, "Ru2": {"Vzz_1e21_V_per_m2": -5.82, "asymmetry": 0.0, "isotope": "101Ru", "quadrupole_coupling_size_MHz": 64.7, "highest_NQR_line_MHz": 19.4}, "Ga": {"Vzz_1e21_V_per_m2": -0.88, "asymmetry": 0.0, "Vzz_axis": "along c (towards a neighbouring Ga)", "isotope": "69Ga", "quadrupole_coupling_size_MHz": 3.63, "highest_NQR_line_MHz": 1.81}}}, "structure": {"cell": {"a": 3.092, "c": 8.967}, "sites": [["Ta", "1a", 0, 0, 0], ["Ru", "1d", 0.5, 0.5, 0.5], ["Ru", "2h", 0.5, 0.5, 0.1704], ["Ga", "2g", 0, 0, 0.3421]], "relaxed_in": "r²SCAN", "starting_structure": "a calculated one from the Alexandria database"}, "ground_state": {"method": "r²SCAN", "program": "dft", "energy_above_hull_meV_per_atom": 66, "magnetic_order": "none"}, "notes_on_the_results": {"notes": ["By Löwdin's projections, Ga's p orbital along the axis of Vzz holds 0.79 electrons, and the two across it 0.73 each on average. These counts move charge from anions to cations, so they compare only between sites with like neighbours, and to about 0.03 electron. In our tests an imbalance of under 0.2 electron followed the gradient poorly.", "At Ta, Ru1 and Ru2, a coarser mesh of k-points may change the gradient by up to a quarter, or by 0.04 × 10²¹ V/m² where it is small."]}, "run_times": {"this_property": ["r²SCAN single point with electric field gradients (6 atoms, 4,732 k-points): 10 s on 16 vCPUs (AMD EPYC).", "r²SCAN single point with electric field gradients (6 atoms, 2,250 k-points): 24 s on 4 vCPUs (AMD EPYC).", "r²SCAN single point (6 atoms, 968 k-points): 13 s on 4 vCPUs (AMD EPYC).", "Together these used 5.1 vCPU-minutes."]}}